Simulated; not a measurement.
{"formula": "RbCaNbS4", "space_group": "P2_1/m", "property": "relaxed structure and formation energy", "method": {"name": "r²SCAN+rVV10", "program": "dft"}, "notes": ["A learned potential took the relaxation's first steps, and DFT finished it. No distortion of lower symmetry was looked for, except any that an order of spins or orbitals brings, so the crystal may be unstable against one.", "The hull is built from a list of measured and predicted phases of these elements, in the same method. Most of those were relaxed by a learned potential and then loosely by DFT, which in a few left the potential's cell as it was.", "In our tests the cohesive energies of 22 transition metals missed by 0.4 eV per atom on average, and a compound carries its elements' errors in proportion.", "A label such as S1 counts that element's sites, in the structure's order.", "The formation energy is relative to bcc Rb, fcc Ca, bcc Nb and orthorhombic S₈.", "Our list of phases has no other structure of this formula, so none was compared.", "The gap in r²SCAN+rVV10 is typically 20 to 30% too narrow, by our tests."], "structure": {"cell": {"a": 6.73, "b": 6.843, "c": 8.955, "beta": 108.02}, "sites": [["Rb", "2e", 0.2375, 0.25, 0.4393], ["Ca", "2e", 0.2763, 0.25, 0.9501], ["Nb", "2e", 0.7237, 0.25, 0.8265], ["S", "2e", 0.9235, 0.25, 0.6632], ["S", "2e", 0.9321, 0.25, 0.0772], ["S", "4f", 0.5022, 0.0073, 0.2129]], "relaxed_in": "r²SCAN+rVV10", "before_relaxation": {"source": "a calculated one from the Alexandria database", "space_group": "P2_1/m", "cell": {"a": 6.835, "b": 7.01, "c": 9.144, "beta": 107.23}, "sites": [["Rb", "2e", 0.2361, 0.25, 0.438], ["Ca", "2e", 0.2808, 0.25, 0.9517], ["Nb", "2e", 0.7319, 0.25, 0.832], ["S", "2e", 0.9346, 0.25, 0.6725], ["S", "2e", 0.9368, 0.25, 0.0768], ["S", "4f", 0.4912, 0.004, 0.2064]]}}, "values": {"formation_energy_eV_per_atom": -1.597, "energy_above_hull_meV_per_atom": 41, "cohesive_energy_eV_per_atom": 4.76, "band_gap_eV": 2.34, "gap_is_direct": false, "least_direct_gap_eV": 2.41, "density_g_per_cm3": 2.94, "volume_Å3_per_atom": 28.01, "magnetic_order": "none", "dimensions_of_bonding": 3, "is_polar": false, "nearest_neighbours_Å": {"Nb–S": 2.25, "Ca–S": 2.88, "Rb–S": 3.26}, "neighbours": {"Rb": "8 S at 3.26 to 3.62 Å", "Ca": "8 S (6 at 2.88 to 2.97 and 2 at 3.68 Å) and 2 Nb at 3.51 and 3.54 Å [1 more S at 4.20 Å]", "Nb": "4 S (1 at 2.25, 1 at 2.27 and 2 at 2.28 Å) [NbS₄ tetrahedron, angles 101 to 114°]", "S1": "1 Nb at 2.27 Å, 1 Ca at 2.91 Å and 3 Rb (1 at 3.33 and 2 at 3.62 Å)", "S2": "1 Nb at 2.25 Å, 3 Ca (1 at 2.88 and 2 at 3.68 Å) and 1 Rb at 3.26 Å", "S3": "1 Nb at 2.28 Å, 2 Ca at 2.90 and 2.97 Å and 2 Rb at 3.50 and 3.53 Å"}, "shortest_distances_of_other_pairs_Å": {"Rb–Nb": 3.96}, "lowest_mixture_of_other_formulas": [{"formula": "RbNb2S4", "space_group": "Pbcm", "share_of_atoms": 0.333, "formation_energy_eV_per_atom": -1.457, "structure_is_by_analogy": true}, {"formula": "CaS", "space_group": "Fm-3m", "share_of_atoms": 0.286, "formation_energy_eV_per_atom": -2.485, "structure_is_from": "the Materials Project"}, {"formula": "Rb3Nb2S11", "space_group": "P2_1/c", "share_of_atoms": 0.254, "formation_energy_eV_per_atom": -1.007, "structure_is_from": "the Materials Project"}, {"formula": "Rb3NbS4", "space_group": "Pnma", "share_of_atoms": 0.127, "formation_energy_eV_per_atom": -1.472, "structure_is_from": "the Materials Project"}], "energy_above_that_mixture_meV_per_atom": 41}, "notes_on_the_results": {"notes": ["Through its 8 S, Ca shares edges with 4 Ca and 4 Nb, and corners with 2 Ca. Through its 4 S, Nb shares edges with 4 Ca. That count leaves out Rb.", "No moments survive from a start with parallel spins.", "The band gap is indirect, from a point near k = (0.41, 0, 0.13) to Γ. The least direct gap lies at Γ. Here k is in the reciprocal axes of the conventional cell."], "on_the_method": {"known_error": "On compounds with a large volume per atom in our tests, it missed measured formation enthalpies by 0.06 eV per atom and volumes by 1.7% on average. Its competing phases and elements may have used any of our builds. Put on one zero, their energies agreed within 0.13 meV per atom in nine of ten, but about one magnetic run in fifty ended in another state."}}, "run_times": {"relaxation_and_ground_state": ["The learned potential PET-MAD, first guess at the structure, which DFT may not use (14 atoms): 11 s on 4 vCPUs (Intel Xeon).", "r²SCAN+rVV10 single point (14 atoms, 24 k-points, spin-polarised): 32 s on 4 vCPUs (Intel Xeon).", "r²SCAN+rVV10 single point (14 atoms, 96 k-points): 10 s on 16 vCPUs (Intel Xeon).", "r²SCAN+rVV10 relaxation (14 atoms, 24 k-points, 6 steps): 10 s on 16 vCPUs (Intel Xeon).", "r²SCAN+rVV10 single point with band energies, 2 runs (14 atoms, 24 k-points): 14 s (bands at 84 k-points) and 17 s (bands at 35 k-points) on 16 vCPUs (Intel Xeon).", "r²SCAN+rVV10 single point with band energies (14 atoms, 24 k-points, bands at 10 k-points): 10 s on 4 vCPUs (Intel Xeon).", "Together these used 17 vCPU-minutes."]}}